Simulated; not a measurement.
{"series": "Ions by the loss of NH3 from InHₙ(NH3), in the gas", "what_changes": "the number of H ligands, n", "about": "These values are gathered from the members' own records, and the series may have further members that aren't given here. A pair of members is compared in the methods that have both. The methods disagree on it if two put it in opposite orders, each by more than any stated margin, and it's otherwise too close to tell if one is within that margin. Signs are counted likewise. A percentage is null where the mean size is within the margin. Agreement between methods doesn't show that they're right.", "quantities": [{"quantity": "the threshold at 0 K of dissociative ionisation, in eV", "methods_and_checks": ["A threshold is the least energy that an electron has to bring for the parts at rest, with no barrier or resonance calculated, and a negative one means that the step gives out energy. Single points in PySCF, in a triple-zeta basis with diffuse functions (quadruple zeta for CCSD(T)), on ωB97X-D3(BJ) structures, with a shared spin–orbit shift and, unless the value is vertical, zero-point energy. A member may never have been made. Each ion has the lowest form that any start reached. Other isomers weren't searched for, and may lie lower. The check that follows covers only the members that are marked as within it. On 16 measured thresholds of dissociative ionisation (of halomethanes, three hydrides and three carbonyls), ωB97M-V is off by a mean of 0.25 eV (2.1%), which passes the limit of 3% that was set beforehand, as do its trends."], "members": [{"member": "e⁻ + In(NH3) → In⁺ + NH3 + 2 e⁻", "ωB97M-V": 6.0, "PBE0-D3(BJ)": 6.12, "r²SCAN-D4": 6.23, "B2GP-PLYP-D3(BJ)": 6.0, "CCSD(T)": 5.98}, {"member": "e⁻ + InH(NH3) → InH⁺ + NH3 + 2 e⁻", "ωB97M-V": 8.38, "PBE0-D3(BJ)": 8.31, "r²SCAN-D4": 8.3, "B2GP-PLYP-D3(BJ)": 8.32, "CCSD(T)": 8.38}, {"member": "e⁻ + InH2(NH3) → InH2⁺ + NH3 + 2 e⁻", "ωB97M-V": 7.24, "PBE0-D3(BJ)": 7.3, "r²SCAN-D4": 7.42, "B2GP-PLYP-D3(BJ)": 7.23, "CCSD(T)": 7.27}, {"member": "e⁻ + InH3(NH3) → InH3⁺ (as loosely held pieces) + NH3 + 2 e⁻", "note": "InH3⁺ has 1 stretched or broken In–H bond (2.45 Å). Without the long bond, its pieces are InH2 (Hirshfeld charge +0.85) and H (Hirshfeld charge +0.15). So this value isn't comparable with an intact ion's.", "ωB97M-V": 10.36, "PBE0-D3(BJ)": 10.18, "r²SCAN-D4": 10.25, "B2GP-PLYP-D3(BJ)": 10.2, "CCSD(T)": 10.34}], "agreement": {"margin": 0.05, "all methods": {"on_each_member's_sign": {"agree": 4, "disagree": 0}, "on_each_pair's_order": {"agree": 6, "disagree": 0}}, "PBE0-D3(BJ) against ωB97M-V": {"on_each_member's_sign": {"agree": 4, "disagree": 0}, "on_each_pair's_order": {"agree": 6, "disagree": 0}, "mean_difference": -0.0175, "mean_absolute_difference_as_percent_of_the_mean_size": 1.3, "mean_absolute_difference_in_changes_between_members_as_percent_of_their_mean_size": 7.2}, "r²SCAN-D4 against ωB97M-V": {"on_each_member's_sign": {"agree": 4, "disagree": 0}, "on_each_pair's_order": {"agree": 6, "disagree": 0}, "mean_difference": 0.055, "mean_absolute_difference_as_percent_of_the_mean_size": 1.9, "mean_absolute_difference_in_changes_between_members_as_percent_of_their_mean_size": 9.0}, "B2GP-PLYP-D3(BJ) against ωB97M-V": {"on_each_member's_sign": {"agree": 4, "disagree": 0}, "on_each_pair's_order": {"agree": 6, "disagree": 0}, "mean_difference": -0.0575, "mean_absolute_difference_as_percent_of_the_mean_size": 0.7, "mean_absolute_difference_in_changes_between_members_as_percent_of_their_mean_size": 3.7}, "CCSD(T) against ωB97M-V": {"on_each_member's_sign": {"agree": 4, "disagree": 0}, "on_each_pair's_order": {"agree": 6, "disagree": 0}, "mean_difference": -0.0025, "mean_absolute_difference_as_percent_of_the_mean_size": 0.2, "mean_absolute_difference_in_changes_between_members_as_percent_of_their_mean_size": 1.2}}}, {"quantity": "the threshold at 0 K of dissociative attachment, with the electron on what remains, in eV", "methods_and_checks": ["A threshold is the least energy that an electron has to bring for the parts at rest, with no barrier or resonance calculated, and a negative one means that the step gives out energy. Single points in PySCF, in a triple-zeta basis with diffuse functions (quadruple zeta for CCSD(T)), on ωB97X-D3(BJ) structures, with a shared spin–orbit shift and, unless the value is vertical, zero-point energy. A member may never have been made. Each ion has the lowest form that any start reached. Other isomers weren't searched for, and may lie lower. Thresholds of attachment aren't checked against measurements."], "members": [{"member": "e⁻ + In(NH3) → In⁻ + NH3", "note": "One determinant may give only part of the spin–orbit lowering of the free In⁻, so thresholds that produce it may be too high.", "ωB97M-V": 0.0, "PBE0-D3(BJ)": -0.07, "r²SCAN-D4": -0.13, "B2GP-PLYP-D3(BJ)": 0.04, "CCSD(T)": -0.07}, {"member": "e⁻ + InH(NH3) → InH⁻ + NH3", "ωB97M-V": 0.1, "PBE0-D3(BJ)": 0.02, "r²SCAN-D4": -0.04, "B2GP-PLYP-D3(BJ)": 0.13, "CCSD(T)": 0.05}, {"member": "e⁻ + InH2(NH3) → InH2⁻ + NH3", "ωB97M-V": -0.78, "PBE0-D3(BJ)": -0.73, "r²SCAN-D4": -0.69, "B2GP-PLYP-D3(BJ)": -0.74, "CCSD(T)": -0.82}, {"member": "e⁻ + InH3(NH3) → InH3⁻ + NH3", "ωB97M-V": 0.2, "PBE0-D3(BJ)": 0.14, "r²SCAN-D4": 0.08, "B2GP-PLYP-D3(BJ)": 0.25, "CCSD(T)": 0.17}], "agreement": {"margin": 0.05, "all methods": {"on_each_member's_sign": {"agree": 2, "disagree": 0, "too_close_to_tell": 2}, "on_each_pair's_order": {"agree": 6, "disagree": 0}}, "PBE0-D3(BJ) against ωB97M-V": {"on_each_member's_sign": {"agree": 2, "disagree": 0, "too_close_to_tell": 2}, "on_each_pair's_order": {"agree": 6, "disagree": 0}, "mean_difference": -0.04, "mean_absolute_difference_as_percent_of_the_mean_size": 24.1, "mean_absolute_difference_in_changes_between_members_as_percent_of_their_mean_size": 13.2}, "r²SCAN-D4 against ωB97M-V": {"on_each_member's_sign": {"agree": 2, "disagree": 0, "too_close_to_tell": 2}, "on_each_pair's_order": {"agree": 6, "disagree": 0}, "mean_difference": -0.075, "mean_absolute_difference_as_percent_of_the_mean_size": 44.4, "mean_absolute_difference_in_changes_between_members_as_percent_of_their_mean_size": 23.0}, "B2GP-PLYP-D3(BJ) against ωB97M-V": {"on_each_member's_sign": {"agree": 3, "disagree": 0, "too_close_to_tell": 1}, "on_each_pair's_order": {"agree": 6, "disagree": 0}, "mean_difference": 0.04, "mean_absolute_difference_as_percent_of_the_mean_size": 14.8, "mean_absolute_difference_in_changes_between_members_as_percent_of_their_mean_size": 2.0}, "CCSD(T) against ωB97M-V": {"on_each_member's_sign": {"agree": 2, "disagree": 0, "too_close_to_tell": 2}, "on_each_pair's_order": {"agree": 6, "disagree": 0}, "mean_difference": -0.0475, "mean_absolute_difference_as_percent_of_the_mean_size": 17.6, "mean_absolute_difference_in_changes_between_members_as_percent_of_their_mean_size": 4.3}}}]}